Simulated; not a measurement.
{"formula": "SrScRuO6", "space_group": "P312", "property": "magnetic ordering temperature, exchange couplings and magnons", "method": {"name": "r²SCAN linear response, with a classical Monte Carlo", "program": "The DFT code and UppASD 6.0.2"}, "notes": ["These values belong to the calculated collinear order, which may well not be the real one, and another order would have others.", "The spins are turned slightly, with all the electrons free to relax, and the energy is mapped on E = −Σ J e·e over pairs of unit vectors, so a positive J favours parallel spins.", "The Curie–Weiss temperature is much rougher than an ordering temperature, and can have the wrong sign where couplings compete.", "A coupling's neighbours are the number of such pairs that an atom of its first site has, on average.", "The remaining notes are on the crystal's structure and ground state.", "Without a U, r²SCAN can turn an insulating oxide or halide with moments into a metal.", "r²SCAN can give a metal moments that are too large, or that the real one lacks, and can choose the wrong order."], "caution": "Some of these results are doubtful; see the notes after them.", "values": {"curie_temperature_K": 206, "mean_field_temperature_K": 318, "curie_weiss_temperature_K": 318, "model_keeps_the_order": true, "magnon_bandwidth_meV": 281, "spin_wave_stiffness_meV_Å2": 514, "exchange_stiffness_pJ_per_m": 1.6, "mean_spins_with_what_they_induce_μB": {"Ru": 1.0}, "chief_couplings": [{"pair": "Ru–Ru", "distance_Å": 5.28, "neighbours": 6, "J_meV": 13.9}, {"pair": "Ru–Ru", "distance_Å": 5.28, "neighbours": 2, "J_meV": 4.7}, {"pair": "Ru–Ru", "distance_Å": 7.47, "neighbours": 6, "J_meV": -0.21}, {"pair": "Ru–Ru", "distance_Å": 7.47, "neighbours": 6, "J_meV": -0.05}, {"pair": "Ru–Ru", "distance_Å": 9.14, "neighbours": 6, "J_meV": -1.3}]}, "structure": {"cell": {"a": 5.277, "c": 5.287}, "sites": [["Sr", "1a", 0, 0, 0], ["Sc", "1d", "1/3", "2/3", 0.5], ["Ru", "1f", "2/3", "1/3", 0.5], ["O", "6l", 0.3872, 0.0284, 0.7025]], "relaxed_in": "r²SCAN", "starting_structure": "a calculated one from the Alexandria database"}, "ground_state": {"method": "r²SCAN", "program": "dft", "energy_above_hull_meV_per_atom": 155, "magnetic_order": "ferromagnetic", "kind_of_order_is_decided_in_this_method": false}, "notes_on_the_results": {"notes": ["An oxide or a halide without a gap is often a false metal, whose couplings can be far from the real crystal's.", "In this calculation it is a metal.", "All of one atom's couplings add up to: Ru +82.1 meV. The model fades them out between 12 and 24 Å, and each sum is of the faded ones, though the chief couplings are given whole.", "In the model this order is stable against every small turn, so no spiral, canting or other order lies lower.", "Moments this small change their size as they turn, which the model leaves out, so the temperatures may be wrong by a factor of two or more.", "The magnons are from linear spin-wave theory without anisotropy. Their stiffness is the geometric mean of three principal values that run from 230 to 760 meV Å². The higher magnons would be broadened by the electrons' spin flips. The model holds these small moments at a fixed size, so its magnons may be far off.", "The response is on a k-mesh of 1,000 points, with a smearing of 0.1 eV. The DFT code warned that this smearing is too wide for a gap on that mesh, so the couplings may be far from those at 0 K.", "A metal's distant couplings converge slowly. In our test on 142 metals of up to 16 atoms, by the force theorem, a k-mesh 1.5 times as fine, with the couplings faded out by 36 Å, changed the mean-field temperature by a median 1%. It changed those stiffnesses and magnon speeds that we would give as values by a median 3%, and one in ten by over 14%, and it reversed the order's stability against small turns in 9 of the metals.", "The remaining notes are on the crystal's structure and ground state.", "The magnetic order is undecided, since the lowest states are too close to rank with confidence.", "The Ru ions lie on a symmetry axis and, by a rough count from the net moment, may have their d level partly filled. Uniform strains that split it led to no clearly lower state, but no run started from a Jahn–Teller distortion that alternates from ion to ion. So r²SCAN could have missed a gap that needs such a distortion, or an order of the orbitals or charges.", "The ground state leaves out spin–orbit coupling, which is strong on Ru, and can change or remove the moments, and with them the order and any gap."]}, "run_times": {"this_property": ["r²SCAN single point (9 atoms, 5×5×5 k-mesh, spin-polarised, light settings): 10 s on 4 vCPUs (AMD EPYC).", "r²SCAN single point with exchange couplings (9 atoms, 10×10×10 k-mesh, spin-polarised): 5.6 min on 8 vCPUs (Intel Xeon).", "UppASD, classical Heisenberg Monte Carlo temperature scan with the model's ground state and spin waves (1 spin and 226 couplings per cell, supercells of some thousands of spins): 3.2 min on 2 vCPUs (AMD EPYC).", "Together these used 52 vCPU-minutes."]}}